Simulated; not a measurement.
{"material": "amorphous Sb₄₁Se₅₉", "family": "infrared chalcogenide glasses", "design": {"base": "Se", "second": "Sb", "second_percent": 41, "third": null, "third_percent": 0, "fourth": null, "fourth_percent": 0}, "nominal_atomic_percent": {"Sb": 41.0, "Se": 59.0}, "method": "One cell of this glass, which learned potentials quenched from the melt and DFT then relaxed. One cell's values scatter about the glass's. The melts were cooled under a load, which was chosen to bring six trial glasses near their measured densities. So fast a quench leaves more disorder than a real glass has, and the composition may really crystallise or unmix. VASP then calculated the cells in r²SCAN+rVV10 at one k-point, without spin. A cell counts as relaxed if no force is over 0.15 eV/Å. A learned potential proposes how the ions follow a strain or a field, and directions in which it slides are pinned. That can leave one cell's modulus a fifth too high. The moduli are Voigt's averages, an upper bound. Neighbours are counted within 0.4 Å of the sum of their covalent radii but not across four-membered rings, and their means are over the atoms. The mean bond length averages each kind of bond's median. The formation energy is from the elements' crystals and molecules, whose runs had their own cutoff and k-meshes, with no correction. The electrons' responses are plain r²SCAN's. The spectrum is of independent electrons on a finer mesh, with the empty bands raised by HSE06's shift. Tauc's line is fitted where α is 100,000 to 400,000 per cm. The index is at 1550 nm, from that spectrum alone. The index leaves out the defects' absorption, below the Tauc gap or under 0.25 eV in r²SCAN. A nearly gapless cell's index can be a fifth from the others'.", "check_against_measurements": {"summary": "Against measurements on chalcogenide films and glasses, this method's mean error, and its root-mean-square error in a change, were: density 3% low and 4% (32 cases, and 1 with no value); Young's modulus 14% low and 20% (32 cases); index 7% high and 11% (18 cases); dielectric constant κ 4% high and 24% (8 cases, and 2 with no value); Tauc gap 22% low and 29% (27 cases). Over amorphous materials of all sorts, they were 1% high and 2% for 50 bond lengths, and 1% high and 13% for 53 coordination numbers. Between like materials the Tauc gap did no better than predicting no change. There were too few cases to judge dielectric constant κ. No formation energy or thermal conductivity was compared.", "properties": {"density": {"bar": "met", "least_change_taken_as_resolved": "10%"}, "Young's modulus": {"bar": "missed, with an error in a change of 20%, against a bar of 13% and 44% for predicting no change", "least_change_taken_as_resolved": "22%"}, "refractive index": {"bar": "missed, with an error in a change of 11%, against a bar of 3.5% and 22% for predicting no change", "least_change_taken_as_resolved": "13%"}, "mean bond length": {"bar": "missed, with an error in a change of 2.7% among films, against a bar of 2% and 22% for predicting no change", "least_change_taken_as_resolved": "4%"}, "mean coordination number": {"bar": "missed, with an error in a change of 13% (15% among films), against a bar of 10% and 69% for predicting no change", "least_change_taken_as_resolved": "17%"}}, "failed": {"Tauc gap, between like materials": "an error in a change of 29%, against a bar of 9% and 24% for predicting no change"}}, "atoms_in_the_cell": {"Sb": 42, "Se": 60}, "density_g_per_cm3": 5.166, "youngs_modulus_gpa": 17.932, "mean_coordination": 2.569, "mean_bond_length_angstrom": 2.638, "formation_energy_ev_per_atom": -0.186, "static_dielectric_constant": 26.961, "refractive_index": 3.26, "tauc_gap_ev": 1.427, "bulk_modulus_gpa": 14.766, "shear_modulus_gpa": 6.91, "electronic_dielectric_constant": 9.955, "hse06_gap_between_levels_at_gamma_ev": 1.519, "failures": [], "structure_from_the_learned_potential": {"cubic_cell_side_angstrom": 14.561, "positions_angstrom": {"Sb": [[2.273, 5.828, 6.387], [11.098, 6.233, 13.441], [0.682, 9.347, 4.261], [2.647, 6.087, 12.478], [1.284, 2.311, 5.076], [3.136, 2.533, 13.907], [3.101, 12.838, 14.229], [2.822, 4.487, 2.712], [6.581, 14.019, 0.714], [4.769, 1.181, 3.757], [0.942, 13.008, 5.137], [13.721, 13.606, 1.723], [8.498, 3.389, 9.989], [7.612, 5.009, 5.606], [10.067, 0.023, 0.361], [0.008, 10.526, 12.022], [12.202, 4.777, 9.822], [13.094, 14.177, 12.339], [13.481, 3.317, 13.43], [13.137, 1.145, 7.763], [7.866, 10.395, 3.5], [4.468, 1.931, 8.067], [2.574, 9.191, 0.691], [10.862, 9.026, 5.459], [1.201, 3.679, 9.461], [5.24, 7.763, 3.95], [14.179, 10.532, 8.032], [9.728, 7.829, 1.943], [9.706, 13.541, 8.116], [3.487, 9.983, 7.004], [5.468, 8.99, 12.465], [6.354, 4.656, 13.315], [10.475, 3.586, 1.219], [7.948, 11.604, 12.919], [13.37, 9.725, 1.349], [6.848, 7.311, 9.576], [9.457, 9.889, 10.07], [12.647, 7.411, 8.705], [9.735, 1.566, 4.944], [6.311, 13.496, 6.104], [4.491, 12.905, 10.181], [11.859, 5.302, 5.518]], "Se": [[9.806, 5.538, 10.596], [3.695, 3.888, 5.31], [0.139, 0.384, 14.282], [12.241, 13.41, 8.576], [13.547, 5.554, 11.932], [10.478, 10.394, 3.138], [4.68, 7.481, 6.52], [9.599, 13.545, 5.494], [2.613, 10.604, 12.829], [4.033, 14.32, 12.327], [8.331, 8.342, 5.151], [4.369, 7.027, 14.129], [13.606, 0.461, 5.226], [5.947, 11.098, 6.891], [3.109, 5.305, 8.761], [4.015, 3.903, 11.762], [10.922, 2.782, 13.306], [2.761, 7.132, 3.159], [11.741, 8.753, 10.733], [1.435, 12.424, 7.636], [5.279, 11.59, 0.33], [12.433, 11.907, 0.179], [0.847, 8.538, 6.779], [6.055, 0.229, 9.296], [7.385, 2.366, 5.899], [10.124, 11.949, 11.456], [7.643, 7.511, 12.066], [13.621, 1.824, 11.102], [9.659, 10.975, 7.728], [12.454, 7.413, 4.073], [7.438, 8.927, 1.363], [6.457, 11.215, 10.666], [0.117, 4.025, 7.076], [3.006, 10.614, 4.54], [8.385, 1.63, 1.489], [3.843, 0.19, 6.139], [0.976, 9.31, 9.971], [11.007, 8.759, 14.376], [13.549, 11.306, 4.922], [6.452, 4.754, 9.144], [2.448, 1.15, 2.654], [0.321, 12.867, 10.988], [10.475, 6.676, 7.292], [7.583, 2.657, 12.286], [5.572, 13.252, 3.565], [10.848, 2.322, 7.27], [9.739, 4.794, 4.091], [0.321, 4.135, 3.482], [1.124, 11.141, 1.806], [4.388, 7.883, 10.364], [2.221, 1.3, 9.173], [12.572, 5.409, 0.875], [1.647, 4.658, 14.54], [5.316, 3.061, 0.621], [0.375, 8.023, 14.526], [7.634, 14.126, 12.823], [8.791, 5.518, 0.412], [11.711, 0.587, 2.325], [8.642, 12.554, 1.36], [6.282, 5.442, 3.385]]}}, "structure_relaxed_by_dft": {"cubic_cell_side_angstrom": 14.685, "positions_angstrom": {"Sb": [[2.261, 5.964, 6.267], [10.954, 6.229, 13.577], [0.561, 9.492, 4.448], [2.337, 6.446, 12.683], [1.348, 2.246, 5.129], [3.072, 2.619, 13.943], [3.31, 13.223, 0.267], [2.556, 4.671, 2.642], [6.891, 13.953, 0.641], [4.393, 0.505, 2.425], [1.222, 13.09, 5.457], [13.802, 13.575, 1.769], [8.429, 3.388, 10.128], [7.787, 5.062, 5.687], [10.283, 0.017, 0.497], [0.343, 10.706, 12.307], [12.094, 4.46, 10.126], [13.424, 14.382, 12.434], [13.521, 3.424, 13.814], [13.219, 1.313, 7.908], [7.415, 10.072, 4.123], [4.464, 1.805, 8.24], [2.503, 9.076, 0.795], [11.43, 9.131, 5.346], [1.345, 3.943, 9.541], [5.316, 8.055, 3.804], [14.452, 10.731, 8.393], [9.707, 7.9, 1.961], [9.83, 13.624, 8.114], [3.531, 10.056, 7.112], [5.365, 9.183, 12.536], [6.052, 4.654, 12.915], [10.429, 3.678, 1.28], [8.154, 11.561, 12.869], [12.94, 9.788, 1.194], [6.874, 7.413, 9.668], [9.778, 9.68, 9.763], [13.161, 6.844, 8.857], [9.857, 1.689, 4.969], [6.135, 13.688, 5.954], [4.329, 13.085, 10.812], [12.224, 5.239, 5.426]], "Se": [[9.787, 5.576, 10.535], [3.664, 4.105, 5.069], [0.22, 0.248, 14.53], [12.349, 13.689, 8.76], [13.506, 5.467, 12.088], [11.082, 10.435, 3.006], [4.656, 7.625, 6.351], [9.833, 13.811, 5.518], [2.814, 10.8, 13.142], [4.307, 14.587, 12.939], [8.927, 8.272, 5.235], [4.35, 7.108, 14.146], [13.872, 0.508, 5.492], [5.905, 11.282, 6.98], [3.275, 5.388, 8.584], [3.881, 3.682, 11.709], [10.934, 2.945, 13.459], [2.048, 7.155, 2.996], [12.211, 8.85, 10.296], [1.744, 12.452, 7.935], [5.454, 11.712, 0.402], [12.43, 12.079, 0.036], [0.678, 8.666, 7.024], [5.891, 0.178, 9.673], [7.421, 2.445, 5.699], [10.249, 11.709, 11.289], [7.705, 7.883, 12.068], [14.18, 1.992, 11.537], [9.83, 11.082, 7.546], [12.761, 7.337, 3.95], [7.477, 9.138, 1.594], [6.396, 11.387, 10.839], [0.058, 4.249, 7.262], [2.92, 10.74, 4.646], [8.553, 1.681, 1.552], [3.848, 0.175, 6.29], [1.222, 9.498, 10.208], [10.621, 8.835, 14.319], [13.788, 11.585, 5.241], [6.313, 4.823, 9.624], [1.844, 0.753, 2.921], [0.518, 13.054, 11.098], [11.088, 6.737, 7.268], [7.686, 2.693, 12.487], [5.387, 13.015, 3.556], [10.974, 2.509, 7.28], [9.917, 4.904, 4.167], [0.159, 3.928, 3.502], [0.799, 10.889, 1.868], [4.427, 8.071, 10.35], [2.086, 1.448, 9.157], [12.547, 5.649, 0.857], [1.496, 4.706, 14.453], [5.25, 3.403, 0.438], [0.606, 7.995, 14.079], [8.022, 14.107, 12.9], [8.772, 5.622, 0.453], [11.971, 0.651, 2.404], [8.944, 12.672, 1.537], [6.568, 5.779, 3.496]]}}, "run_times": ["melt and quench on a learned NEP in LAMMPS, and an anneal on PET-MAD-S 1.6, 6 runs (98 to 102 atoms): 839 to 1,061 s each on 4 vCPUs (AMD EPYC).", "r²SCAN+rVV10 relaxation in VASP, 5 runs (98 to 102 atoms): 662 to 2,339 s each on 16 vCPUs (AMD EPYC).", "r²SCAN response to a field in VASP, 3 runs (98 to 102 atoms): 896 to 1,610 s each on 16 vCPUs (AMD EPYC, Intel Xeon).", "r²SCAN+rVV10 force constants in VASP, 3 runs (98 to 102 atoms): 415 to 604 s each on 16 vCPUs (AMD EPYC).", "r²SCAN+rVV10 elastic constants in VASP, 4 runs (98 to 102 atoms): 655 to 1,092 s each on 16 vCPUs (AMD EPYC, Intel Xeon).", "HSE06 levels in VASP, 3 runs (98 to 102 atoms): 147 to 196 s each on 16 vCPUs (AMD EPYC, Intel Xeon).", "r²SCAN optical spectrum in VASP, 3 runs (98 to 102 atoms): 347 to 614 s each on 16 vCPUs (AMD EPYC, Intel Xeon).", "r²SCAN+rVV10 elastic constants in VASP, with no result: 1,544 s on 16 vCPUs (AMD EPYC)."]}